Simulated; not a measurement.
{"formula": "Ag2V2O7", "space_group": "C2/m", "property": "dielectric response", "method": {"name": "r²SCAN finite displacements for the vibrations and the Born charges, by forces and Berry phases, and HSE06 perturbation theory for the electronic permittivity, at 0 K, in its magnetic order", "program": "dft", "known_error": "In our tests of this method on magnetic insulators in which HSE06 gave a value, most of them with a U, the electronic permittivity was typically 5% from the measured one (12 crystals, whose mean errors reached 10%), and the static one typically 7% (15, many measured at room temperature, whose mean errors reached 21%), but no tested crystal had a moment on a 4d or 5d metal."}, "notes": ["Perturbation theory here doesn't take r²SCAN with spin, so the electronic permittivity is HSE06's, on the same structure.", "The indices and the reflectance, at normal incidence, hold well below the gap and above the vibrations, and the polarisability is by Clausius and Mossotti's relation. A single permittivity is a mean over directions, and the single index and the reflectance follow from the mean electronic permittivity. The principal indices are listed lowest first, and the birefringence is their spread.", "Tensors have x along a and y in the plane of a and b, and a Born tensor is that of the atom at its site's listed position, with a row for each direction of the field. An element's sites are numbered in the structure's order.", "The listed frequencies are harmonic, at Γ and transverse, with each degenerate set given once. Stability away from Γ wasn't calculated.", "The remaining notes are on the crystal's structure and ground state.", "r²SCAN can choose the wrong magnetic order, or give one to a crystal that really has none."], "caution": "Some of these results are doubtful; see the notes after them.", "values": {"static_permittivity": 12.3, "electronic_permittivity": 5.71, "ionic_permittivity": 6.6, "refractive_index": 2.39, "principal_refractive_indices": [1.887, 2.531, 2.679], "birefringence": 0.792, "reflectance_below_the_gap": 0.168, "electronic_polarisability_Å3_per_formula_unit": 23.6, "static_permittivity_tensor": [[8.79, 0, -0.73], [0, 13.6, 0], [-0.73, 0, 14.6]], "electronic_permittivity_tensor": [[4.02, 0, 1.05], [0, 7.18, 0], [1.05, 0, 5.95]], "born_charges_e": [{"site": "Ag", "mean": 2.43, "tensor": [[1.72, 0, 0.56], [0, 2.96, 0], [0.84, 0, 2.61]]}, {"site": "V", "mean": 5.7, "tensor": [[4.86, 0, 0.73], [0, 6.51, 0], [0.04, 0, 5.73]]}, {"site": "O1", "mean": -2.36, "tensor": [[-5.58, 0, 1.26], [0, -0.51, 0], [1.67, 0, -0.97]]}, {"site": "O2", "mean": -2.08, "tensor": [[-1.77, 0, -1.85], [0, -0.51, 0], [-1.86, 0, -3.97]]}, {"site": "O3", "mean": -2.43, "tensor": [[-1.01, 0.03, -0.03], [0, -4.35, 2.49], [0.07, 1.97, -1.94]]}], "infrared_active_frequencies_cm-1": [40, 56, 116, 130, 237, 284, 290, 313, 350, 366, 409, 685, 758, 785, 926], "permittivity_that_each_adds": [0.0, 1.93, 0.12, 0.42, 0.3, 0.03, 0.16, 0.02, 0.29, 0.25, 0.02, 0.95, 0.76, 1.25, 0.09], "other_optical_frequencies_cm-1": [47, 89, 129, 133, 216, 219, 232, 303, 341, 354, 401, 484, 729, 848, 888], "highest_polar_longitudinal_frequency_cm-1": 989}, "structure": {"cell": {"a": 7.785, "b": 8.852, "c": 4.986, "beta": 109.81}, "sites": [["Ag", "4g", 0, 0.3094, 0], ["V", "4i", 0.2008, 0, 0.4148], ["O", "2c", 0, 0, 0.5], ["O", "4i", 0.3827, 0, 0.7373], ["O", "8j", 0.2046, 0.1556, 0.2255]], "relaxed_in": "r²SCAN", "starting_structure": "a calculated one from the Alexandria database"}, "ground_state": {"method": "r²SCAN", "program": "dft", "energy_above_hull_meV_per_atom": 59, "magnetic_order": "antiferromagnetic"}, "notes_on_the_results": {"notes": ["Of the 6.60 that the ions add to the mean permittivity, 1.93 comes from the vibration at 56 cm⁻¹ (kinetic energy 41% O, 37% Ag and 22% V), 1.25 from that at 785 cm⁻¹ (65% O and 35% V) and 0.95 from that at 685 cm⁻¹ (73% O and 27% V). The polar vibrations' mean frequency, weighted by what each adds and taken over inverse squares, is 99 cm⁻¹.", "The lowest optical vibration's kinetic energy is 83% O, and the highest one's 98% O.", "Where the gap without exact exchange is narrow or closed, as it is here, HSE06's electronic permittivity can be far off.", "Whether it has a gap depends on its magnetic state, since it is a metal in at least one other that was tried.", "The structure's symmetry forbids piezoelectricity.", "For comparison, the crystal was relaxed again and calculated wholly in PBEsol, with a U of 5 eV on Ag and 2.4 eV on V. Its volume there is 1.5% larger. Its gap on the k-mesh is then 0.70 eV. That gives a mean electronic permittivity of 9.53 and a static one of 17.4, with the lowest vibration at 35 cm⁻¹. That relaxation, and any run in PBEsol with phonons or Berry phases, count in this record's times, but not in its values.", "The remaining notes are on the crystal's structure and ground state.", "Another structure of this formula, one built by analogy with a form of Cu₂V₂O₇, in space group C2/c, lies 6 meV per atom below the crystal.", "Without a U, the gap in r²SCAN of a compound with moments on an open d shell can be several times too narrow."]}, "run_times": {"this_property": ["r²SCAN finite-difference Γ-point phonons with their ground state (11 atoms, 288 k-points, spin-polarised): 7.7 min on 16 vCPUs (AMD EPYC).", "r²SCAN single point with Berry-phase polarisation, 20 runs (11 atoms, 392 k-points, spin-polarised): 28 to 87 s each on 16 vCPUs, summing to 17 min.", "HSE06 single point (11 atoms, 60 k-points, spin-polarised): 37 s on 16 vCPUs (Intel Xeon).", "HSE06 DFPT permittivity and Born charges with their ground state (11 atoms, 60 k-points, further k-points of its own for the field's response, spin-polarised): 6.4 min on 32 vCPUs (Intel Xeon).", "PBEsol+U single point, 4 runs (11 atoms, spin-polarised): from 7 s (36 k-points, light settings) to 14 s (60 k-points) on 4 vCPUs (AMD EPYC), summing to 40 s.", "PBEsol+U single point, 2 runs (11 atoms, 288 k-points, spin-polarised): 15 to 17 s each on 16 vCPUs (AMD EPYC).", "PBEsol+U search for the lowest filling of the orbitals, 2 runs (11 atoms, 18 k-points, spin-polarised, light settings): 7 to 8 s each on 4 vCPUs (AMD EPYC).", "PBEsol+U relaxation (11 atoms, 120 k-points, spin-polarised, 7 steps): 16 s on 16 vCPUs (AMD EPYC).", "PBEsol+U single point with band energies, 3 runs (11 atoms, 288 k-points, spin-polarised): from 15 s (bands at 11 k-points) to 29 s (bands at 220 k-points) on 16 vCPUs (AMD EPYC), summing to 63 s.", "PBEsol+U DFPT Γ-point phonons, permittivity and Born charges with their ground state (11 atoms, 288 k-points, further k-points of its own for the field's response, spin-polarised): 5.3 min on 16 vCPUs (Intel Xeon).", "PBEsol+U DFPT Γ-point phonons with their ground state (11 atoms, 972 k-points, spin-polarised): 5.7 min on 16 vCPUs (AMD EPYC).", "Together these used 14 vCPU-hours."]}}